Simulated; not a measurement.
{"material": "amorphous Nb₇₄Zr₂₁La₅ oxide", "family": "optical oxide films and glasses", "design": {"base": "Nb", "second": "Zr", "second_percent": 21, "third": "La", "third_percent": 5, "fourth": null, "fourth_percent": 0}, "nominal_atomic_percent": {"La": 1.49, "Nb": 22.12, "O": 70.1, "Zr": 6.28}, "method": "One cell of this glass, which learned potentials quenched from the melt and DFT then relaxed. One cell's values scatter about the glass's. Springs kept the hot anions from pairing. So fast a quench leaves more disorder than a real glass has, and the composition may really crystallise or unmix. VASP then calculated the cells in r²SCAN+rVV10 at one k-point, without spin. A cell counts as relaxed if no force is over 0.15 eV/Å. A learned potential proposes how the ions follow a strain or a field, and directions in which it slides are pinned. That can leave one cell's modulus a fifth too high. The moduli are Voigt's averages, an upper bound. Neighbours are counted within 1.32 times the cation's usual distance to its three nearest anions, and their means are over the cations. The mean bond length averages each kind of bond's median. The formation energy is from the elements' crystals and molecules, whose runs had their own cutoff and k-meshes, with no correction. The electrons' responses are plain r²SCAN's. The spectrum is of independent electrons on a finer mesh, with the empty bands raised by HSE06's shift. Tauc's line is fitted where α is 30,000 to 200,000 per cm, and no gap is given where it ends well below the cells' lowest transitions. The index is at 633 nm, from ε∞ in a finite field, with that spectrum's dispersion.", "check_against_measurements": {"summary": "Against measurements on dense films and bulk glasses of oxides and oxynitrides, this method's mean error, and its root-mean-square error in a change, were: density 1% low and 5% (45 cases); Young's modulus 18% low and 21% (29 cases); index 1% high and 3% (34 cases); dielectric constant κ 3% low and 37% (76 cases); Tauc gap 13% low and 23% (31 cases, and 1 with no value). Over amorphous materials of all sorts, they were 1% high and 2% for 50 bond lengths, and 1% high and 13% for 53 coordination numbers. No formation energy or thermal conductivity was compared.", "properties": {"density": {"bar": "met", "least_change_taken_as_resolved": "12%"}, "Young's modulus": {"bar": "missed, with an error in a change of 21% (23% among films), against a bar of 11% and 64% for predicting no change", "least_change_taken_as_resolved": "26%"}, "refractive index": {"bar": "missed, with an error in a change of 4.1% among films, against a bar of 3.5% and 19% for predicting no change", "least_change_taken_as_resolved": "7%"}, "dielectric constant κ": {"bar": "missed, with an error in a change of 37% (45% among films), against a bar of 15% and 90% for predicting no change", "least_change_taken_as_resolved": "57%"}, "Tauc gap": {"bar": "missed, with an error in a change of 23%, against a bar of 9% and 39% for predicting no change", "least_change_taken_as_resolved": "26%"}, "mean bond length": {"bar": "missed, with an error in a change of 2.7% among films, against a bar of 2% and 22% for predicting no change", "least_change_taken_as_resolved": "4%"}, "mean coordination number": {"bar": "missed, with an error in a change of 13% (15% among films), against a bar of 10% and 69% for predicting no change", "least_change_taken_as_resolved": "17%"}}}, "atoms_in_the_cell": {"La": 2, "Nb": 22, "O": 70, "Zr": 6}, "density_g_per_cm3": 5.015, "youngs_modulus_gpa": 98.285, "mean_coordination": 6.267, "mean_bond_length_angstrom": 2.077, "formation_energy_ev_per_atom": -3.072, "static_dielectric_constant": 24.647, "refractive_index": 2.236, "tauc_gap_ev": 4.297, "bulk_modulus_gpa": 93.906, "shear_modulus_gpa": 37.073, "electronic_dielectric_constant": 4.757, "hse06_gap_between_levels_at_gamma_ev": 4.421, "failures": [], "structure_from_the_learned_potential": {"cubic_cell_side_angstrom": 11.11, "positions_angstrom": {"La": [[7.708, 10.84, 0.486], [0.138, 4.536, 10.166]], "Nb": [[9.606, 6.535, 4.91], [2.241, 9.961, 8.158], [7.569, 0.141, 7.718], [9.476, 0.939, 3.494], [7.824, 3.194, 9.107], [7.665, 7.163, 2.195], [4.064, 3.411, 8.568], [3.024, 3.841, 1.729], [6.012, 1.942, 2.943], [6.627, 8.206, 5.669], [10.169, 9.696, 6.417], [4.184, 5.797, 5.982], [8.362, 3.542, 1.536], [4.224, 10.335, 1.087], [8.847, 6.698, 8.274], [10.694, 8.609, 10.29], [4.219, 0.837, 6.075], [10.422, 1.085, 9.339], [2.172, 1.213, 3.242], [0.905, 6.882, 7.197], [3.472, 8.942, 4.001], [1.593, 4.415, 4.7]], "O": [[2.172, 6.802, 0.656], [5.533, 1.273, 4.592], [1.203, 9.044, 9.611], [2.454, 1.767, 1.401], [5.857, 0.305, 7.045], [2.458, 5.364, 2.784], [9.879, 10.287, 10.252], [9.003, 4.779, 4.964], [2.099, 3.766, 0.113], [7.881, 2.266, 7.347], [7.103, 10.153, 9.136], [4.266, 5.249, 7.788], [0.325, 5.696, 4.161], [10.292, 2.72, 8.35], [10.859, 7.964, 5.636], [3.839, 9.465, 8.861], [7.124, 3.447, 3.116], [7.33, 7.314, 8.965], [3.648, 4.37, 4.971], [7.883, 9.785, 6.431], [5.548, 0.455, 1.629], [0.696, 10.34, 6.651], [8.369, 7.194, 6.433], [0.478, 3.473, 5.788], [3.335, 10.839, 2.902], [2.832, 1.596, 4.959], [0.036, 8.427, 1.008], [9.606, 0.062, 7.641], [5.553, 9.538, 0.018], [1.618, 8.704, 3.422], [4.487, 2.587, 7.002], [9.491, 1.868, 5.129], [1.076, 0.427, 9.051], [9.853, 6.826, 9.97], [7.912, 7.408, 4.12], [2.23, 3.228, 8.763], [1.124, 6.27, 8.851], [8.311, 1.277, 9.618], [9.707, 2.522, 2.362], [2.937, 10.878, 11.03], [4.316, 2.714, 2.711], [8.544, 4.74, 8.122], [8.103, 8.548, 1.093], [10.406, 5.767, 6.816], [3.924, 8.624, 2.015], [7.717, 0.695, 3.128], [1.582, 3.126, 3.263], [4.438, 4.776, 0.997], [2.117, 8.352, 7.155], [10.087, 7.444, 3.099], [4.796, 7.058, 10.178], [6.105, 3.636, 9.258], [9.787, 10.187, 4.554], [5.626, 8.926, 4.324], [10.171, 8.337, 8.046], [8.819, 3.786, 10.696], [3.594, 10.166, 5.404], [4.16, 2.147, 10.001], [7.193, 2.239, 0.951], [3.535, 7.334, 4.899], [9.756, 10.748, 1.949], [3.086, 0.459, 7.546], [0.566, 0.359, 3.415], [8.236, 5.471, 1.663], [2.042, 5.735, 6.248], [10.935, 5.155, 1.205], [5.908, 6.31, 5.553], [5.571, 8.357, 7.149], [0.057, 2.005, 10.751], [5.897, 6.951, 2.027]], "Zr": [[0.785, 6.512, 2.083], [10.858, 9.369, 2.919], [5.61, 8.557, 9.229], [2.256, 1.706, 10.432], [4.13, 6.772, 0.843], [9.603, 3.433, 6.407]]}}, "structure_relaxed_by_dft": {"cubic_cell_side_angstrom": 10.972, "positions_angstrom": {"La": [[7.596, 10.702, 0.517], [0.162, 4.327, 9.894]], "Nb": [[9.488, 6.363, 4.877], [2.303, 10.021, 7.584], [7.419, 0.265, 7.514], [9.408, 0.911, 3.605], [7.809, 3.129, 9.162], [7.073, 6.929, 2.216], [4.063, 3.837, 9.116], [3.108, 3.749, 1.498], [6.195, 2.185, 2.786], [6.545, 8.138, 5.566], [9.864, 9.343, 6.352], [4.23, 5.676, 6.033], [8.692, 3.695, 1.622], [4.121, 10.427, 1.127], [8.715, 6.566, 8.242], [0.2, 7.975, 10.051], [4.364, 1.653, 6.151], [10.284, 0.653, 9.297], [2.23, 1.153, 3.297], [0.959, 6.745, 7.048], [3.336, 8.747, 4.062], [1.689, 4.069, 4.827]], "O": [[1.582, 6.811, 0.259], [5.277, 1.886, 4.381], [1.404, 9.034, 9.281], [2.934, 1.561, 1.506], [5.728, 0.423, 6.655], [2.617, 5.478, 2.177], [9.99, 9.968, 10.067], [8.986, 4.62, 4.846], [1.756, 3.321, 0.303], [7.675, 2.246, 7.291], [6.919, 10.163, 8.915], [4.227, 5.424, 7.914], [0.566, 5.392, 4.085], [10.072, 2.74, 8.34], [10.901, 7.673, 5.584], [3.846, 9.702, 8.499], [7.361, 3.645, 3.08], [7.199, 7.362, 8.794], [3.725, 4.213, 4.982], [7.683, 9.725, 6.201], [5.585, 0.621, 1.675], [0.532, 10.069, 6.511], [8.441, 7.363, 6.311], [0.486, 3.209, 5.837], [3.452, 10.679, 3.137], [2.655, 1.819, 4.98], [10.783, 8.2, 1.004], [9.384, 10.894, 7.521], [5.371, 9.732, 10.889], [1.603, 8.402, 3.247], [4.706, 3.013, 7.281], [9.445, 1.617, 5.334], [1.15, 0.451, 8.712], [9.646, 6.507, 9.877], [7.704, 7.112, 4.054], [2.272, 3.408, 8.838], [0.986, 6.398, 8.888], [8.239, 1.207, 9.51], [9.817, 2.507, 2.677], [2.697, 10.616, 10.948], [4.857, 3.314, 1.994], [8.218, 4.685, 7.997], [7.463, 8.44, 1.33], [10.222, 5.566, 6.826], [3.795, 8.631, 1.821], [7.604, 0.814, 3.393], [1.87, 3.168, 3.058], [3.839, 4.788, 10.858], [2.204, 8.072, 7.118], [10.015, 7.21, 3.164], [4.492, 7.271, 10.037], [6.128, 3.6, 9.549], [9.654, 9.808, 4.484], [5.469, 8.716, 4.172], [10.178, 8.082, 8.02], [8.877, 3.8, 10.579], [3.014, 9.761, 5.519], [4.094, 2.085, 9.983], [7.598, 2.217, 1.083], [3.487, 7.056, 4.88], [9.52, 10.616, 1.98], [3.093, 0.782, 7.201], [0.606, 0.27, 3.336], [8.028, 5.544, 1.466], [2.038, 5.377, 6.352], [10.531, 4.789, 1.359], [5.955, 6.148, 5.646], [5.394, 8.252, 6.961], [0.018, 1.664, 10.664], [5.328, 6.441, 1.928]], "Zr": [[0.584, 6.277, 2.064], [10.707, 9.206, 2.772], [5.456, 8.623, 9.04], [2.205, 1.519, 10.257], [3.672, 6.828, 0.732], [9.473, 3.311, 6.478]]}}, "run_times": ["melt and quench on the learned potential PET-MAD-S 1.6 (with VASP's single points, to correct its pressure), 6 runs (97 to 104 atoms): 6,906 to 9,857 s each on 4 vCPUs (AMD EPYC).", "r²SCAN+rVV10 relaxation in VASP, 6 runs (97 to 104 atoms): 831 to 2,914 s each on 16 vCPUs (AMD EPYC, Intel Xeon).", "r²SCAN response to a field in VASP, 4 runs (100 to 104 atoms): 4,248 to 5,199 s each on 16 vCPUs (AMD EPYC).", "r²SCAN+rVV10 force constants in VASP, 4 runs (100 to 104 atoms): 575 to 1,360 s each on 16 vCPUs (AMD EPYC, Intel Xeon).", "r²SCAN+rVV10 elastic constants in VASP, 6 runs (97 to 104 atoms): 1,005 to 1,992 s each on 16 vCPUs (AMD EPYC, Intel Xeon).", "HSE06 levels in VASP, 4 runs (100 to 104 atoms): 301 to 777 s each on 16 vCPUs (AMD EPYC, Intel Xeon).", "r²SCAN optical spectrum in VASP, 4 runs (100 to 104 atoms): 943 to 1,706 s each on 16 vCPUs (AMD EPYC, Intel Xeon).", "r²SCAN response to a field in VASP (again, by damped steps, as the Born charges had missed their sum rule), 2 runs (100 to 101 atoms): 3,993 to 5,044 s each on 16 vCPUs (AMD EPYC, Intel Xeon)."]}